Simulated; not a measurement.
{"formula": "Au3ScO6", "space_group": "P-1", "property": "Seebeck coefficient against doping and temperature", "of": {"carriers": "holes"}, "method": {"name": "Boltzmann equation at a constant relaxation time, on r²SCAN's bands with spin–orbit coupling", "program": "The DFT code and BoltzTraP2 26.3.1", "known_error": "In our only tests with gaps over 1 eV in r²SCAN, on three oxides and TiCoSb, whose gaps reach 2.2 eV, it fell short of all 14 measured coefficients, typically by a third."}, "notes": ["BoltzTraP2 interpolated the bands from 420 k-points that symmetry leaves distinct, and misses further points near the edges by about 1 meV.", "Each mass is that of one parabolic band with as many holes and the same conductivity or Seebeck coefficient. Those are of the holes alone, and count the undoped crystal's own among them.", "The values without an axis are for grains of all orientations side by side. In so low a symmetry the axes are the conductivity's principal ones, which are found anew at each doping and temperature.", "While one sign of carrier conducts, the coefficient depends on how the relaxation time changes with energy, and not on its length. The second set of values has scattering in proportion to the density of states, which in doped crystals missed measurements by more, nearly always falling short, and sometimes had the wrong sign.", "Doping only moves the Fermi level in the static crystal's bands, which is crude at 10²¹ per cm³. Phonon drag and polarons are left out, and whether the crystal can be so doped or so heated isn't calculated.", "The remaining notes are on the crystal's structure and ground state.", "In our tests on compounds of Rh, Ir, Pd, Pt or Au with oxygen or a halogen, the gap in r²SCAN was typically 30 to 50% narrower than HSE06's, which may itself be too wide."], "caution": "Some of these results are doubtful; see the notes after them.", "structure": {"cell": {"a": 4.367, "b": 5.727, "c": 5.832, "alpha": 67.9, "beta": 87.1, "gamma": 90.82}, "sites": [["Au", "1a", 0, 0, 0], ["Au", "1e", 0.5, 0.5, 0], ["Au", "1f", 0.5, 0, 0.5], ["Sc", "1g", 0, 0.5, 0.5], ["O", "2i", 0.1793, 0.1435, 0.6517], ["O", "2i", 0.2393, 0.6884, 0.154], ["O", "2i", 0.3172, 0.6549, 0.6745]], "relaxed_in": "r²SCAN", "starting_structure": "a guess, made by putting other elements into another crystal's structure, and relaxing or resizing it with learned potentials"}, "values": {"net_doping_per_cm3": [1e+18, 1e+19, 1e+20, 1e+21], "seebeck_coefficient_microvolt_per_K": {"300 K": [605, 408, 218, 95], "600 K": [722, 524, 330, 162], "900 K": [577, 582, 388, 202]}, "seebeck_coefficient_with_scattering_by_density_of_states_microvolt_per_K": {"300 K": [548, 351, 164, 18], "600 K": [637, 439, 244, 72], "900 K": [580, 499, 304, 122]}, "seebeck_coefficient_by_axis_microvolt_per_K": {"best conducting": {"300 K": [615, 418, 229, 115], "600 K": [746, 548, 353, 182], "900 K": [567, 601, 406, 216]}, "second": {"300 K": [595, 397, 206, 72], "600 K": [697, 499, 304, 139], "900 K": [555, 562, 369, 188]}, "third": {"300 K": [603, 405, 214, 75], "600 K": [701, 503, 308, 133], "900 K": [652, 554, 359, 170]}}, "conductivity_over_relaxation_time_1e18_per_ohm_m_s": {"300 K": [0.012, 0.12, 1.2, 11], "600 K": [0.011, 0.11, 1.1, 9.8], "900 K": [0.011, 0.09, 0.89, 8.2]}, "conductivity_over_relaxation_time_by_axis_1e18_per_ohm_m_s": {"best conducting": {"300 K": [0.016, 0.16, 1.6, 18], "600 K": [0.017, 0.17, 1.7, 17], "900 K": [0.019, 0.15, 1.5, 15]}, "second": {"300 K": [0.013, 0.13, 1.3, 9.6], "600 K": [0.01, 0.1, 0.99, 7.8], "900 K": [0.0094, 0.075, 0.74, 6.3]}, "third": {"300 K": [0.0075, 0.075, 0.74, 6.1], "600 K": [0.0061, 0.06, 0.59, 4.8], "900 K": [0.0052, 0.044, 0.43, 3.7]}}, "undoped_seebeck_coefficient_microvolt_per_K": {"600 K": -131, "900 K": -153}, "undoped_seebeck_coefficient_with_scattering_by_density_of_states_microvolt_per_K": {"600 K": 402, "900 K": 60}, "undoped_seebeck_coefficient_by_axis_microvolt_per_K": {"best conducting": {"600 K": -457, "900 K": -349}, "second": {"600 K": 224, "900 K": 108}, "third": {"600 K": 840, "900 K": 566}}, "undoped_conductivity_over_relaxation_time_1e18_per_ohm_m_s": {"600 K": 7e-05, "900 K": 0.0071}, "undoped_conductivity_over_relaxation_time_by_axis_1e18_per_ohm_m_s": {"best conducting": {"600 K": 0.00013, "900 K": 0.014}, "second": {"600 K": 5.5e-05, "900 K": 0.0052}, "third": {"600 K": 2.4e-05, "900 K": 0.002}}, "undoped_carriers_of_each_sign_per_cm3": {"600 K": 3000000000000000.0, "900 K": 3.3e+17}, "fermi_level_below_the_valence_band_top_eV": {"300 K": [-0.12, -0.06, 0.01, 0.13], "600 K": [-0.3, -0.18, -0.05, 0.1], "900 K": [-0.5, -0.33, -0.15, 0.05]}, "conductivity_mass_in_electron_masses": {"300 K": [2.3, 2.3, 2.3, 2.5], "600 K": [2.6, 2.6, 2.6, 2.9], "900 K": [3.1, 3.1, 3.2, 3.4]}, "seebeck_mass_in_electron_masses": {"300 K": [2.4, 2.4, 2.4, 3.4], "600 K": [2.9, 2.9, 3.0, 3.4], "900 K": [3.1, 3.2, 3.2, 3.2]}, "highest_power_factor_over_relaxation_time_1e10_W_per_m_K2_s": {"300 K": 10, "600 K": 26, "900 K": 33}, "doping_at_that_power_factor_per_cm3": {"300 K": 1e+21, "600 K": 1e+21, "900 K": 1e+21}, "seebeck_coefficient_at_that_power_factor_microvolt_per_K": {"300 K": 95, "600 K": 162, "900 K": 202}, "with_a_coefficient_of_at_least_100_microvolt_per_K": {"highest_power_factor_over_relaxation_time_1e10_W_per_m_K2_s": {"300 K": 9.1}, "doping_at_that_power_factor_per_cm3": {"300 K": 8e+20}, "seebeck_coefficient_at_that_power_factor_microvolt_per_K": {"300 K": 101}}, "gap_of_these_bands_eV": 1.26}, "ground_state": {"method": "r²SCAN", "program": "dft", "energy_above_hull_meV_per_atom": 0, "magnetic_order": "none"}, "notes_on_the_results": {"notes": ["The undoped crystal's own electrons and holes change the coefficient by 10 μV/K or more up to 10¹⁸ per cm³ at 900 K, and the second set's often at heavier doping and lower temperature too. Those values hang on the gap, and on giving electrons and holes the same relaxation time. r²SCAN usually makes a gap too narrow. HSE06 gives these bands a gap of 2.52 eV.", "The bands have a gap of 1.26 eV, against a gap of 1.28 eV without spin–orbit coupling.", "Within 0.3 eV of their top, the valence bands have maxima at the zone-boundary point k = (0.5, 0.5, 0.5) (one valley), at the zone-boundary point k = (0, 0.5, 0) (one valley, 0.15 eV lower) and at the zone-boundary point k = (0, 0, 0.5) (one valley, 0.20 eV lower). Here k is in the reciprocal axes of the conventional cell. Valleys with a barrier of under 15 meV between them count as one.", "The undoped values hang on the gap, and the coefficient above all on the assumption that electrons and holes have the same relaxation time. At 600 and 900 K the two sets disagree even in its sign, so the bands alone don't settle it. At 600 K they hold only for a perfect crystal, since a real one's defects can outnumber so few carriers. At 600 K the coefficient can be tens of μV/K off, since the sums count no state over 18 kT from the Fermi level. At 300 K the gap is too wide for the sums to give them.", "The highest power factor is sought among the dopings of 10¹⁷ to 10²¹ per cm³ that give the coefficient the carriers' own sign, and leave the Fermi level within 0.5 eV of the gap. At 300, 600 and 900 K it is still rising at one of those limits. At 300 K its coefficient is under 100 μV/K in size, so the carriers' own conduction of heat would leave a poor thermoelectric."]}, "run_times": {"this_property": ["r²SCAN+SOC single point with band energies, 2 runs (10 atoms, 72 k-points): 16 s (bands at 158 k-points) and 39 s (bands at 298 k-points) on 16 vCPUs (AMD EPYC).", "BoltzTraP2, band interpolation and Boltzmann transport (10 atoms, 7 bands, 420 irreducible k-points): 6 s on 4 vCPUs (AMD EPYC).", "BoltzTraP2, band interpolation and search for valleys (10 atoms, 7 bands, 420 irreducible k-points): 3 s on 4 vCPUs (AMD EPYC).", "Together these used 15 vCPU-minutes."]}}